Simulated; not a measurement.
{"formula": "Sr3(PO4)2", "space_group": "R-3m", "property": "quasiparticle band gap", "method": {"name": "G₀W₀ from r²SCAN, without phonons or spin–orbit coupling, but for the values that name the coupling", "program": "dft", "known_error": "In our tests on 11 crystals to which it gave over 7 eV, G₀W₀ from r²SCAN missed the measured band gap by 0.45 eV on average and by up to 0.9, and was too wide in all five oxides and too narrow in three of four fluorides."}, "notes": ["For the gap with spin–orbit coupling, each band edge is moved as the coupling moves it in r²SCAN.", "Excitons absorb light below this gap: by some tens of meV in a covalent semiconductor, by up to several tenths of an eV in an oxide, and by 1 to 4 eV where molecular ions or separate groups, such as NO₂⁻ or VO₄³⁻, hold them.", "The DFT code gives the quasiparticle levels, and our own scripts extrapolate them in plane waves and k-points and interpolate them onto a denser mesh of k-points.", "Coordinates of k are in the reciprocal axes of the conventional cell."], "values": {"band_gap_eV": 8.78, "gap_type": "indirect", "valence_top_at": "zone-boundary point k = (0, 0, 1.5)", "conduction_bottom_at": "Γ", "least_direct_gap_eV": 8.94, "least_direct_gap_at": "Γ", "numerical_error_eV": 0.1, "quasiparticle_weight_at_valence_top": 0.81, "quasiparticle_weight_at_conduction_bottom": 0.87, "gap_between_the_same_states_in_r²SCAN_eV": 6.45, "gap_between_the_same_states_with_bare_exchange_eV": 16.3, "band_gap_with_spin_orbit_eV": 8.77, "least_direct_gap_with_spin_orbit_eV": 8.94}, "structure": {"cell": {"a": 5.391, "c": 19.821}, "sites": [["Sr", "3a", 0, 0, 0], ["Sr", "6c", 0, 0, 0.2066], ["P", "6c", 0, 0, 0.4067], ["O", "6c", 0, 0, 0.3294], ["O", "18h", 0.156, 0.844, 0.5668]], "relaxed_in": "r²SCAN", "starting_structure": "a measured one from the Crystallography Open Database"}, "ground_state": {"method": "r²SCAN", "program": "dft", "energy_above_hull_meV_per_atom": 0, "band_gap_eV": 6.45, "magnetic_order": "none"}, "notes_on_the_results": {"notes": ["On 32 k-points, with the screening and the empty bands cut off at 100 eV, G₀W₀'s gap is an unconverged 8.19 eV. Extrapolating the mesh, from 16 and 32 points, changes that by −0.01 eV. Extrapolating the basis, by runs with harder PAW files and cutoffs of up to 260 eV on a coarser mesh, and by a remainder that is fitted to higher cutoffs in small cells, changes it by +0.61 eV. The numerical error is about ±0.10 eV, mostly from the basis.", "Leaving out phonons usually makes so wide a gap wider than the real one, but G₀W₀ itself can fall short here, and the two errors then partly cancel: against measured gaps with the phonons' narrowing removed, G₀W₀ from r²SCAN was 0.3 eV too narrow in MgO and 0.9 in LiF.", "Spin–orbit coupling changes r²SCAN's gap by under 0.02 eV."]}, "run_times": {"this_property": ["G₀W₀@r²SCAN quasiparticle energies with their ground state, 6 runs (13 atoms): from 6 s (4 k-points, 422 bands, 100 eV screening cutoff) to 33 s (4 k-points, 1,627 bands, 260 eV screening cutoff) on 4 vCPUs (AMD EPYC), summing to 84 s.", "r²SCAN single point with band energies, 2 runs (13 atoms, 108 k-points): 5 s (bands at 2 k-points) and 7 s (bands at 1 k-point) on 4 vCPUs.", "r²SCAN+SOC single point with band energies (13 atoms, 108 k-points, with a search for the band edges over many further k-points): 12 s on 16 vCPUs (AMD EPYC).", "Together these used 9.6 vCPU-minutes."]}}